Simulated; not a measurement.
{"formula": "GeSiS4", "space_group": "I-4", "property": "Seebeck coefficient against doping and temperature", "of": {"carriers": "holes"}, "method": {"name": "Boltzmann equation at a constant relaxation time, on r²SCAN's bands with spin–orbit coupling", "program": "The DFT code and BoltzTraP2 26.3.1"}, "notes": ["BoltzTraP2 interpolated the bands from 248 k-points that symmetry leaves distinct, and misses further points near the edges by about 2 meV.", "Each mass is that of one parabolic band with as many holes and the same conductivity or Seebeck coefficient.", "The values without an axis are for grains of all orientations side by side.", "While one sign of carrier conducts, the coefficient depends on how the relaxation time changes with energy, and not on its length. The second set of values has scattering in proportion to the density of states, which in doped crystals missed measurements by more, nearly always falling short, and sometimes had the wrong sign.", "Doping only moves the Fermi level in the static crystal's bands, which is crude at 10²¹ per cm³. Phonon drag and polarons are left out, and whether the crystal can be so doped or so heated isn't calculated.", "The remaining notes are on the crystal's structure and ground state.", "The gap in r²SCAN is typically 20 to 30% too narrow, by our tests."], "caution": "Some of these results are doubtful; see the notes after them.", "values": {"net_doping_per_cm3": [1e+18, 1e+19, 1e+20, 1e+21], "seebeck_coefficient_microvolt_per_K": {"300 K": [666, 468, 278, 128], "600 K": [781, 583, 386, 200], "900 K": [830, 631, 433, 239]}, "seebeck_coefficient_with_scattering_by_density_of_states_microvolt_per_K": {"300 K": [568, 371, 185, 42], "600 K": [689, 491, 296, 120], "900 K": [758, 560, 363, 176]}, "seebeck_coefficient_by_axis_microvolt_per_K": {"a": {"300 K": [666, 469, 278, 127], "600 K": [781, 583, 386, 200], "900 K": [830, 632, 434, 240]}, "c": {"300 K": [665, 467, 277, 129], "600 K": [780, 582, 385, 199], "900 K": [828, 629, 431, 237]}}, "conductivity_over_relaxation_time_1e18_per_ohm_m_s": {"300 K": [0.018, 0.18, 1.8, 15], "600 K": [0.013, 0.13, 1.2, 11], "900 K": [0.0095, 0.095, 0.94, 8.8]}, "conductivity_over_relaxation_time_by_axis_1e18_per_ohm_m_s": {"a": {"300 K": [0.018, 0.18, 1.8, 15], "600 K": [0.013, 0.13, 1.3, 11], "900 K": [0.0097, 0.097, 0.96, 9.0]}, "c": {"300 K": [0.017, 0.17, 1.7, 14], "600 K": [0.012, 0.12, 1.2, 11], "900 K": [0.009, 0.09, 0.89, 8.3]}}, "fermi_level_below_the_valence_band_top_eV": {"300 K": [-0.13, -0.07, 0.0, 0.08], "600 K": [-0.34, -0.22, -0.1, 0.04], "900 K": [-0.57, -0.39, -0.21, -0.02]}, "conductivity_mass_in_electron_masses": {"300 K": [1.6, 1.6, 1.6, 1.9], "600 K": [2.2, 2.3, 2.3, 2.5], "900 K": [3.0, 3.0, 3.0, 3.2]}, "seebeck_mass_in_electron_masses": {"300 K": [3.8, 3.8, 4.0, 4.9], "600 K": [4.6, 4.6, 4.7, 4.8], "900 K": [4.5, 4.5, 4.5, 4.5]}, "highest_power_factor_over_relaxation_time_1e10_W_per_m_K2_s": {"300 K": 24, "600 K": 44, "900 K": 50}, "doping_at_that_power_factor_per_cm3": {"300 K": 1e+21, "600 K": 1e+21, "900 K": 1e+21}, "seebeck_coefficient_at_that_power_factor_microvolt_per_K": {"300 K": 128, "600 K": 200, "900 K": 239}, "gap_of_these_bands_eV": 2.79}, "structure": {"cell": {"a": 5.616, "c": 8.853}, "sites": [["Ge", "2a", 0, 0, 0], ["Si", "2c", 0, 0.5, 0.25], ["S", "8g", 0.223, 0.2591, 0.1288]], "relaxed_in": "r²SCAN", "starting_structure": "a calculated one from the Alexandria database"}, "ground_state": {"method": "r²SCAN", "program": "dft", "energy_above_hull_meV_per_atom": 9, "magnetic_order": "none"}, "notes_on_the_results": {"notes": ["The bands have a gap of 2.79 eV, against a gap of 2.79 eV without spin–orbit coupling.", "Within 0.3 eV of their top, the valence bands have maxima at a point near k = (0.64, 0, 0) (4 valleys), at Γ (one valley, 0.09 eV lower), at the zone-boundary point k = (0.5, 0.5, 0) (2 valleys, 0.10 eV lower), at a point near k = (0.3, 0.58, 0) (4 valleys, with one spin, 0.21 eV lower) and further off at other points. Here k is in the reciprocal axes of the conventional cell. Valleys with a barrier of under 15 meV between them count as one. Where the coupling parts the spins, a valley that is named for a point may lie beside it.", "The highest power factor is sought among the dopings of 10¹⁷ to 10²¹ per cm³ that give the coefficient the carriers' own sign, and leave the Fermi level within 0.5 eV of the gap. At 300, 600 and 900 K it is still rising at one of those limits."], "on_the_method": {"known_error": "In our only tests with gaps over 1 eV in r²SCAN, on three oxides and TiCoSb, whose gaps reach 2.2 eV, it fell short of all 14 measured coefficients, typically by a third."}}, "run_times": {"this_property": ["r²SCAN+SOC single point with band energies, 2 runs (6 atoms, 4×4×4 k-mesh): 10 s (bands at 48 k-points) and 20 s (bands at 212 k-points) on 16 vCPUs (AMD EPYC).", "r²SCAN+SOC single point with band energies (6 atoms, 4×4×4 k-mesh, bands at 24 k-points): 18 s on 4 vCPUs (AMD EPYC).", "BoltzTraP2, band interpolation and Boltzmann transport (6 atoms, 12 bands, 248 irreducible k-points): 9 s on 4 vCPUs (Intel Xeon).", "BoltzTraP2, band interpolation and search for valleys (6 atoms, 12 bands, 248 irreducible k-points): 4 s on 4 vCPUs (Intel Xeon).", "Together these used 10 vCPU-minutes."]}}